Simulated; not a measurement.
{"formula": "K4Mn2O7", "space_group": "C2/m", "property": "orbital make-up of the electronic states", "method": {"name": "r²SCAN+U (U = 1.7 eV on Mn), with Löwdin's projections of the states", "program": "our DFT code", "known_error": "In our tests on eleven compounds of Cr to Ni, VASP's U, which acts on other orbitals than our DFT code's, gave the d states 1 to 9 points more of the valence edge, in one made the lowest empty state another band's, and moved the d states' centre up by up to 0.4 eV and the anion's p down by up to 0.6 in the five where those were compared, while another choice of orbitals often changes a share by 10 to 60% of itself."}, "notes": ["Our DFT code projects the states on free atoms' orbitals, made orthogonal by Löwdin's method, and our own script averages over energy, so counts and shares are approximate.", "A shell's centre is the mean energy of the middle 80% of its filled states, over all its element's atoms, and its marks are the means around their 10% and 90% points. Its count includes its share of the bonds, so a formally empty shell has one too.", "What a shell has below the lowest energy that is counted, as in the 2s bands of N, O and F, is left out, so its count can be short.", "Energies are from the valence-band top, and states are counted down to −12 eV, or −17 for K 3p. A shell may have gaps between its marks, so its centre is a mean and needn't be a level. Weight in a distant band can pull a mark far out, and the centre too.", "The U lowers the filled states of the shell that it acts on and raises the empty ones, so these figures depend on its size.", "The shares of the highest filled and the lowest empty state are means over any states that are degenerate with them. Those within 0.3 eV can differ, since a flatter band nearby can outweigh that state.", "The rest of the states lies in shells that aren't named, such as most elements' outer s, or in no orbital, as between the atoms. Most metals' empty p shells aren't projected on, so their neighbours' counts and shares take in part of that weight.", "The remaining notes are on the crystal's structure and ground state.", "In our tests on oxides, the gap in r²SCAN with a U missed measured ones by 0.5 eV on average, and was about as often too wide as too narrow.", "r²SCAN+U can choose the wrong magnetic order, or give one to a crystal that really has none."], "caution": "The crystal's structure or ground state is in some doubt; see the notes after the results.", "structure": {"cell": {"a": 10.228, "b": 6.166, "c": 7.124, "beta": 103.01}, "sites": [["K", "2a", 0, 0, 0], ["K", "2c", 0, 0, 0.5], ["K", "4i", 0.3257, 0, 0.2947], ["Mn", "4i", 0.3635, 0, 0.7985], ["O", "2b", 0, 0.5, 0], ["O", "4i", 0.2169, 0, 0.8613], ["O", "8j", 0.1146, 0.2779, 0.324]], "relaxed_in": "r²SCAN+U (U = 1.7 eV on Mn)", "starting_structure": "a guess, made by putting other elements into another crystal's structure, and relaxing or resizing it with learned potentials"}, "values": {"filled_shells": {"K 3p": {"electrons_per_atom": 6.0, "centre_eV": -12.49, "lower_mark_eV": -12.7, "upper_mark_eV": -12.1}, "Mn 3d": {"electrons_per_atom": 4.8, "centre_eV": -4.29, "lower_mark_eV": -5.6, "upper_mark_eV": -0.8}, "O 2p": {"electrons_per_atom": 4.9, "centre_eV": -2.75, "lower_mark_eV": -4.9, "upper_mark_eV": -0.9}}, "shares_within_0.3_eV_of_the_valence_band_top_percent": {"O 2p": 65, "Mn 3d": 32, "the rest": 3}, "shares_within_0.3_eV_of_the_conduction_band_bottom_percent": {"Mn 3d": 63, "O 2p": 28, "the rest": 9}, "shares_of_the_highest_filled_state_percent": {"O 2p": 67, "Mn 3d": 31, "the rest": 2}, "shares_of_the_lowest_empty_state_percent": {"Mn 3d": 63, "O 2p": 26, "the rest": 11}}, "ground_state": {"method": "r²SCAN+U", "program": "our DFT code", "energy_above_hull_meV_per_atom": 39, "magnetic_order": "antiferromagnetic"}, "notes_on_the_results": {"notes": ["The highest energy at which K 3p holds most of the states is −12.03 eV, and the next band begins 6.15 eV above that.", "The remaining notes are on the crystal's structure and ground state.", "The electrons with a U may settle in several states, and this is the lowest that a search found in this cell."]}, "run_times": {"this_property": ["Our DFT code, r²SCAN+U single point with density of states (13 atoms, 100 k-points, 968-point k-mesh for the density of states, spin-polarised): 2.9 min on 16 vCPUs (Intel Xeon)."]}}